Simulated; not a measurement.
{"formula": "CaZrAl4", "space_group": "F-43m", "property": "orbital make-up of the electronic states", "method": {"name": "r²SCAN, with Löwdin's projections of the states", "program": "our DFT code", "known_error": "In our tests on 61 crystals, our DFT code and VASP agreed within 0.05 eV on a centre and 1 point on a share nine times in ten, but another choice of orbitals often changes a share by 10 to 60% of itself, and typically moves a centre by 0.1 eV, or by 0.3 for an early metal's d and 0.7 for a metal's p."}, "notes": ["Our DFT code projects the states on free atoms' orbitals, made orthogonal by Löwdin's method, and our own script averages over energy, so counts and shares are approximate.", "A shell's centre is the mean energy of the middle 80% of its filled states, over all its element's atoms, and its marks are the means around their 10% and 90% points. Its count includes its share of the bonds, so a formally empty shell has one too.", "Energies are from the Fermi level, and states are counted down to −17 eV. A shell may have gaps between its marks, so its centre is a mean and needn't be a level. Weight in a distant band can pull a mark far out, and the centre too.", "Densities of states are of both spins, and are converged to about 5%, except beside narrow peaks and in dips. Those at the Fermi level are averaged over about 0.1 eV, so beside a steep edge they take in its tail.", "The rest of the states lies in shells that aren't named, such as most elements' outer s, or in no orbital, as between the atoms. Most metals' empty p shells aren't projected on, so their neighbours' counts and shares take in part of that weight.", "The empty d shell of Ca is projected on for the shares, and not for the counts.", "The d shell of Ca is wide enough to take in part of the neighbours' states, so its weight at the Fermi level can be too high."], "structure": {"cell": {"a": 7.706}, "sites": [["Ca", "4a", 0, 0, 0], ["Zr", "4c", 0.25, 0.25, 0.25], ["Al", "16e", 0.6245, 0.6245, 0.6245]], "relaxed_in": "r²SCAN", "starting_structure": "a calculated one from the Alexandria database"}, "values": {"filled_shells": {"Zr 4d": {"electrons_per_atom": 3.2, "centre_eV": -1.41, "lower_mark_eV": -4.3, "upper_mark_eV": -0.1}, "Al 3p": {"electrons_per_atom": 2.4, "centre_eV": -3.09, "lower_mark_eV": -7.2, "upper_mark_eV": -0.6}}, "states_at_the_fermi_level_per_eV_per_atom": 0.68, "mean_states_per_eV_per_atom_in_ranges_from_the_fermi_level": {"−1.5 to 0 eV": 0.54, "−0.3 to 0 eV": 0.76, "0 to 0.3 eV": 0.43, "0 to 1.5 eV": 0.35}, "shares_at_the_fermi_level_percent": {"Zr 4d": 49, "Al 3p": 31, "Ca 3d": 12, "the rest": 9}, "states_at_the_fermi_level_per_eV_per_atom_of_its_element": {"Ca 3d": 0.47, "Zr 4d": 1.97, "Al 3p": 0.31}}, "ground_state": {"method": "r²SCAN", "program": "our DFT code", "energy_above_hull_meV_per_atom": 94, "magnetic_order": "none"}, "notes_on_the_results": {"notes": ["Within 1.5 eV of the Fermi level the density of states, per eV and atom and averaged over about 0.1 eV, is highest (0.89) at −0.10 eV. It stays above half of that from −0.33 to +0.13 eV. Within 1.5 eV of the Fermi level it is lowest (0.067) at +0.90 eV."]}, "run_times": {"this_property": ["Our DFT code, r²SCAN single point with density of states, 2 runs (6 atoms, 8×8×8 k-mesh, 15×15×15 k-mesh for the density of states): 16 to 17 s each on 4 vCPUs (AMD EPYC).", "Of these, the runs added for the analysis of the shells (methods run: r²SCAN) used 68 vCPU-seconds.", "Of these, the runs added for the analysis of the Fermi level (methods run: r²SCAN) used 64 vCPU-seconds.", "A calculation may also rest on runs that weren't added for it."]}}